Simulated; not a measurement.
{"series": "Permittivity and gap: perovskite SrTiO₃ with 1 M for Ti and 1 O vacancy in 8 formula units, in the lowest arrangement found, stress-free", "what_changes": "M", "about": "These values are gathered from the members' own records, and the series may have further members that aren't given here. A pair of members is compared in the methods that have both. The methods disagree on it if two put it in opposite orders, each by more than any stated margin, and it's otherwise too close to tell if one is within that margin. Signs are counted likewise. A percentage is null where the mean size is within the margin. Agreement between methods doesn't show that they're right.", "quantities": [{"quantity": "1000 over the mean static permittivity", "methods_and_checks": ["DFT in VASP at 0 K, in small ordered cells, from structures that the learned potential PET-MAD proposed. Each functional has its own relaxations. A ferroelectric cell's permittivity is that of one frozen domain. So a dopant or strain that makes it more polar can lower it here, and yet raise it at room temperature, by bringing the Curie point nearer. No such permittivity has a check against measurements. Of the checks against measurements that bear on such cells, r²SCAN+rVV10 passed 2 and missed 3, as the members' records say. It missed the check of changes with doping and alloying. A doped cell is one arrangement in one shape of cell, either of which can decide the sign of a change. Undoped SrTiO₃ is slightly ferroelectric here in r²SCAN+rVV10 and PBEsol, but not in the LDA, so a change that undoes this can raise its permittivity. The real crystal isn't polar even when cold, because of its ions' quantum motion, which is left out here."], "agreement": {"margin": 0.4, "all methods": {"on_each_pair's_order": {"agree": 5, "disagree": 0, "too_close_to_tell": 1}}}}, {"quantity": "the permittivity between fields of ±1 MV/cm along the most polarisable axis", "methods_and_checks": ["DFT in VASP at 0 K, in small ordered cells, from structures that the learned potential PET-MAD proposed. Each functional has its own relaxations. Of the checks against measurements that bear on such cells, r²SCAN+rVV10 passed none and missed 1, as the members' records say. A doped cell is one arrangement in one shape of cell, either of which can decide the sign of a change."], "agreement": {"margin": 5.4, "all methods": {"on_each_pair's_order": {"agree": 2, "disagree": 3, "too_close_to_tell": 1}}}}, {"quantity": "the gap, in eV", "methods_and_checks": ["DFT in VASP at 0 K, in small ordered cells, from structures that the learned potential PET-MAD proposed. Each functional has its own relaxations, but for the hybrids and any G₀W₀, which are on the r²SCAN+rVV10 structures. Of the checks against measurements that bear on such cells, HSE06 passed 1 and missed none, as the members' records say. A doped cell is one arrangement in one shape of cell, either of which can decide the sign of a change."], "agreement": {"margin": 0.02, "all methods": {"on_each_pair's_order": {"agree": 6, "disagree": 0}}}}]}